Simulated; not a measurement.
{"formula": "Cs2PtF5", "space_group": "P4/mmm", "property": "refractive index and optical absorption", "method": {"name": "r²SCAN by independent particles, moved to HSE06's gap, without excitons, local fields, phonons or spin–orbit coupling", "program": "dft", "known_error": "We have no test on magnets, and in our tests on 54 other crystals with direct gaps over 1.2 eV, it missed the refractive index measured below the gap by 3% on average."}, "notes": ["Spin–orbit coupling, which is left out, may change the gap and this spectrum.", "The onsets share the error of HSE06's gap. In our one test on a magnet of a 4d or 5d metal HSE06's gap was about 2 eV wider than the measured one, and in 44 magnetic insulators of 3d metals it missed by 0.7 eV on average.", "The remaining notes are on the crystal's structure and ground state.", "r²SCAN can choose the wrong magnetic order, or give one to a crystal that really has none."], "caution": "The crystal's structure or ground state is in some doubt; see the notes after the results.", "values": {"refractive_index_at_long_wavelengths": 1.89, "electronic_permittivity": 3.56, "refractive_index_at_589_nm": 2.32, "refractive_index_at_589_nm_by_polarisation": {"across c": 1.56, "along c": 3.35}, "birefringence_at_long_wavelengths": 0.877, "birefringence_at_589_nm": 1.785, "abbe_number": null, "onset_of_direct_absorption_at_1_per_μm_eV": 2.63, "onset_above_band_gap_eV": 0.03, "onset_of_direct_absorption_at_10_per_μm_eV": 2.63, "direct_absorption_at_589_nm_per_μm": 0, "efficiency_of_an_ideal_solar_cell_0.5_μm_thick_by_direct_absorption_percent": 9.9}, "structure": {"cell": {"a": 6.34, "c": 4.443}, "sites": [["Cs", "2e", 0, 0.5, 0.5], ["Pt", "1a", 0, 0, 0], ["F", "1b", 0, 0, 0.5], ["F", "4j", 0.221, 0.221, 0]], "relaxed_in": "r²SCAN", "starting_structure": "a calculated one from the Alexandria database"}, "ground_state": {"method": "r²SCAN", "program": "dft", "energy_above_hull_meV_per_atom": 68, "magnetic_order": "antiferromagnetic"}, "notes_on_the_results": {"notes": ["Every transition is moved up by 1.49 eV, which makes the least direct gap 2.63 eV, as in HSE06. The band gap in HSE06 is 2.60 eV, and without phonons nothing is absorbed between the two.", "The transition across r²SCAN's least direct gap is allowed: its Kane energy 2|p|²/m is 2.96 eV, as a mean over polarisations (0.00 across c and 8.9 along c).", "Some polarisation reaches 1 per μm at 2.63 eV, and each has done so by 6.75 eV. But they don't all reach it at once until 6.98 eV. By axis, it is first reached at 6.74 eV across c and 2.63 eV along c.", "Up to 10 eV, the mean ε₂, smoothed by 0.1 eV, has peaks of 13 at 2.7 eV, 1.2 at 7.7 eV and 4.1 at 8.7 eV.", "The mean index rises by 1.6173 from 656 to 486 nm, for an Abbe number of 0.8, which doesn't count, since the crystal absorbs at or near those wavelengths.", "Sunlight (AM1.5G) offers 5.0 mA/cm² above the band gap of 2.60 eV, of which a film 500 nm thick on a mirror, with no reflection at its front, absorbs 4.7. With only the radiative loss of a perfect absorber with that gap, a film's efficiency would be 9.9%. That is as uncertain as the absorption near the edge.", "The shift exceeds the gap that it corrects, so the strength of the absorption near the edge is uncertain. Where that absorption is strong, the index is uncertain too, even at long wavelengths. In a magnet one shift for all transitions is crude, and those within an ion's own shell, which colour many such crystals, are missing. If p, d or f levels of Pt form a band edge, spin–orbit coupling mixes them, which can shrink the spread between polarisations.", "The remaining notes are on the crystal's structure and ground state.", "Without a U, the gap in r²SCAN of a compound with moments on an open d shell can be several times too narrow.", "The ground state leaves out spin–orbit coupling, which is strong on Pt, and can change or remove the moments, and with them the order and any gap."]}, "run_times": {"this_property": ["HSE06 single point with band energies (16 atoms, 36 k-points, bands at 2 k-points, spin-polarised): 44 s on 16 vCPUs (Intel Xeon).", "r²SCAN single point with independent-particle optics (16 atoms, 120 k-points, 60-point k-mesh for the optics, 148 bands, k·p interpolation between the k-points, spin-polarised): 94 s on 16 vCPUs (Intel Xeon).", "r²SCAN single point with independent-particle optics (16 atoms, 120 k-points, 1 k-point for the optics, 34 empty bands, spin-polarised): 19 s on 16 vCPUs (Intel Xeon).", "Together these used 42 vCPU-minutes."]}}